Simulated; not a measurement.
{"formula": "La2CuAl6Si4", "space_group": "R-3m", "property": "optical response and colour of a metal", "method": {"name": "r²SCAN", "program": "dft", "known_error": "In our tests on 21 metals, its reflectance near 633 nm missed the measured one by 4 percentage points in the median, but by 19 to 28 in copper, TiN and AuAl₂, and in an earlier test by 38 in VN."}, "notes": ["The spectrum is that of independent particles, without local fields or spin–orbit coupling. The free electrons' damping isn't calculated, but taken as 0.1 eV. The transitions between bands are smeared by 0.1 eV, and their lifetimes, which would smooth peaks and dips, are left out.", "A reflectance is a flat surface's at normal incidence, and the colour is that of its mirror reflection in daylight. They and ε are means over polarisations. The film is free-standing and has that mean ε, and the sunlight is AM1.5G. The sphere is far smaller than the wavelength, and a value for a range is a mean over photon energy.", "r²SCAN misplaces the f levels of La, so the transitions from or to them are unreliable.", "The lowest plasmon is taken as the first energy at which ε₁ rises through zero with an ε₂ under 2, or under 5 if that zero is sharp. The strongest peak of energy loss can lie far higher. Over 8 eV ε₁ often grazes zero, so the plasmon can be many eV wide, and another zero could have counted. Its energy hasn't been tested against measurement."], "structure": {"cell": {"a": 4.166, "c": 52.684}, "sites": [["La", "6c", 0, 0, 0.4321], ["Cu", "3a", 0, 0, 0], ["Al", "6c", 0, 0, 0.0468], ["Al", "6c", 0, 0, 0.1844], ["Al", "6c", 0, 0, 0.32], ["Si", "6c", 0, 0, 0.1361], ["Si", "6c", 0, 0, 0.2709]], "relaxed_in": "r²SCAN", "starting_structure": "a guess, made by putting other elements into another crystal's structure, and relaxing or resizing it with learned potentials"}, "values": {"unscreened_plasma_energy_of_free_electrons_eV": 3.63, "least_unscreened_plasma_energy_over_polarisations_eV": 1.76, "polarisation_of_plasmon_and_onset": "across c", "lowest_plasmon_eV": 14.63, "interband_onset_eV": null, "reflectance_percent": {"450 nm": 49, "550 nm": 48, "633 nm": 48, "650 nm": 49}, "permittivity_at_633_nm": {"ε1": 8.2, "ε2": 19}, "interband_ε2": {"0.5 eV": 25, "0.75 eV": 16, "1 eV": 18, "1.25 eV": 16, "1.5 eV": 16, "2 eV": 18, "3 eV": 19, "5 eV": 8.6}, "colour_CIELAB": {"L*": 75, "a*": 0, "b*": -1, "C*": 1}, "sunlight_absorbed_by_an_opaque_piece_percent": 50, "daylight_through_a_10_nm_film_percent": 23, "width_of_hyperbolic_range_eV": 0.0, "absorption_of_a_small_sphere_in_water_um2_per_um3": {"400 to 700 nm": 10, "700 to 1350 nm": 5.3}, "mean_interband_ε2_from_800_to_2500_nm": 18}, "ground_state": {"method": "r²SCAN", "program": "dft", "energy_above_hull_meV_per_atom": 3, "magnetic_order": "none"}, "notes_on_the_results": {"notes": ["The free electrons' plasma energy is 3.63 eV (4.3 across c and 1.8 along c). The plasmon is given for light polarised across c, where the crystal conducts best. That polarisation's ε₁ first rises through zero at 0.92 eV, but with an ε₂ of 15 that is too damped to count as a plasmon. The lowest zero that is sharp, or has little loss, is the plasmon at 14.63 eV.", "Up to 8 eV, the mean ε₂ of the transitions between bands has a local peak of 22 at 3.7 eV. For light polarised across c, the ε₂ of the transitions between bands is already over 1 at 0.3 eV, the lowest energy that is looked at, so no onset is given. A clear window, in which it stays under 1 just above the plasmon, is looked for only where the plasmon lies under 5 eV.", "The absorption of a small sphere of it in water has no strong, clear peak between 0.5 and 5 eV, but rises to 52 μm² per μm³ by 5 eV. The sphere's plasmon needs ε₁ near −3.5 and a small ε₂.", "From 0.3 eV, the lowest energy that is looked at, to 0.92 eV, ε₁ is negative for one polarisation and positive for another, and that is the widest of several such stretches. But to count as hyperbolic it has to be larger in size than ε₂ in both, and no such range is 0.05 eV wide. Within that stretch it comes nearest at 0.52 eV, where ε is −45 + 36i across c and 24 + 28i along c."]}, "run_times": {"this_property": ["r²SCAN single point with independent-particle optics (13 atoms, 256 k-points, 139 bands, k·p interpolation between the k-points): 77 s on 4 vCPUs (AMD EPYC)."]}}